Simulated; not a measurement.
{"formula": "C16H10Br12", "space_group": "P-1", "property": "refractive index and optical absorption", "method": {"name": "r²SCAN+rVV10 by independent particles, moved to HSE06's gap, without excitons, local fields, phonons or spin–orbit coupling", "program": "dft", "known_error": "In our tests on three crystals of molecules or rare-gas atoms the refractive index was 6 to 9% too high, partly because their relaxed cells are denser than the measured ones."}, "notes": ["Local fields, which are strong in a molecule or a molecular ion, would lower the index most along its bonds, and can halve the birefringence.", "The onsets rest on HSE06's gap, which is too narrow in such crystals, and leave out excitons, which lower a real edge and so take back much of that error, or reverse it. In our two tests, that gap lay 0.3 and 0.4 eV above the measured edge of absorption.", "Coordinates of k are in the reciprocal axes of the conventional cell.", "The remaining notes are on the crystal's structure and ground state.", "In a crystal of molecules, the gap in r²SCAN+rVV10 was typically 35 to 45% narrower than by G₀W₀ in our tests."], "structure": {"cell": {"a": 8.197, "b": 8.328, "c": 10.736, "alpha": 71.97, "beta": 70.88, "gamma": 69.23}, "sites": [["C", "2i", 0.0068, 0.4402, 0.0639], ["C", "2i", 0.0203, 0.4712, 0.8421], ["C", "2i", 0.0456, 0.28, 0.9026], ["C", "2i", 0.0612, 0.2572, 0.0468], ["C", "2i", 0.2925, 0, 0.4697], ["C", "2i", 0.3697, 0.7993, 0.5064], ["C", "2i", 0.4367, 0.0646, 0.4722], ["C", "2i", 0.4754, 0.2364, 0.4294], ["H", "2i", 0.0074, 0.8333, 0.8759], ["H", "2i", 0.1527, 0.1901, 0.8446], ["H", "2i", 0.2416, 0.0493, 0.3793], ["H", "2i", 0.2715, 0.7279, 0.5652], ["H", "2i", 0.3635, 0.3506, 0.4515], ["Br", "2i", 0.0042, 0.5704, 0.6638], ["Br", "2i", 0.0752, 0.083, 0.6148], ["Br", "2i", 0.1749, 0.7804, 0.0877], ["Br", "2i", 0.3174, 0.1554, 0.0524], ["Br", "2i", 0.4384, 0.7075, 0.7714], ["Br", "2i", 0.4728, 0.7148, 0.3361]], "relaxed_in": "r²SCAN+rVV10", "starting_structure": "a measured one from the Crystallography Open Database"}, "values": {"refractive_index_at_long_wavelengths": 1.92, "electronic_permittivity": 3.69, "refractive_index_at_589_nm": 2.0, "refractive_index_at_589_nm_by_polarisation": {"at 32° from b": 1.88, "at 30° from a": 1.95, "at 17° from c": 2.16}, "birefringence_at_long_wavelengths": 0.209, "birefringence_at_589_nm": 0.278, "abbe_number": 14, "onset_of_direct_absorption_at_1_per_μm_eV": 3.34, "onset_above_band_gap_eV": 0.0, "onset_of_direct_absorption_at_10_per_μm_eV": 3.38, "direct_absorption_at_589_nm_per_μm": 0, "efficiency_of_an_ideal_solar_cell_0.5_μm_thick_by_direct_absorption_percent": 2.0}, "ground_state": {"method": "r²SCAN+rVV10", "program": "dft", "energy_above_hull_meV_per_atom": 183, "magnetic_order": "none"}, "notes_on_the_results": {"notes": ["Every transition is moved up by 0.71 eV, which makes the least direct gap 3.34 eV, as in HSE06. That is also its band gap.", "The transition across r²SCAN+rVV10's least direct gap, at the zone-boundary point k = (0, 0.5, 0), is allowed: its Kane energy 2|p|²/m is 1.63 eV, as a mean over polarisations.", "Some polarisation reaches 1 per μm at 3.34 eV, and at 4.12 eV all of them do, a spread of 0.78 eV. The first polarisation lies at 31° from c and the last at 40° from a, 90° apart.", "Up to 10 eV, the mean ε₂, smoothed by 0.1 eV, has 5 peaks, of which the lowest in energy and the most prominent are 2.8 at 3.6 eV, 2.2 at 5.0 eV, 4.6 at 8.0 eV and 3.9 at 9.6 eV."]}, "run_times": {"this_property": ["HSE06 single point with band energies (38 atoms, 18 k-points, bands at 6 k-points): 38 s on 32 vCPUs (Intel Xeon).", "r²SCAN+rVV10 single point with independent-particle optics (38 atoms, 36 k-points, 207 bands, k·p interpolation between the k-points): 33 s on 16 vCPUs (AMD EPYC).", "r²SCAN+rVV10 single point with independent-particle optics (38 atoms, 36 k-points, 1 k-point for the optics, 64 empty bands): 31 s on 16 vCPUs (AMD EPYC).", "Together these used 37 vCPU-minutes."]}}